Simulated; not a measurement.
{"formula": "Ti6Pb2O", "space_group": "P-3m1", "property": "vacancy", "of": {"defect": "Ti vacancy", "charge": 0}, "method": {"name": "r²SCAN supercell, relaxed in a fixed cell", "program": "dft", "known_error": "In 25 pure metals the vacancy's energy was 0.3 eV from the measured one on average and up to 1.1 eV off; no alloy or metallic compound was checked, and of magnetic compounds only two oxides, whose O vacancies were 0.3 and 0.9 eV too high."}, "notes": ["The values leave out spin–orbit coupling."], "caution": "The crystal's structure or ground state is in some doubt; see the notes after the results.", "structure": {"cell": {"a": 5.992, "c": 4.808}, "sites": [["Ti", "6i", 0.1612, 0.8388, 0.2655], ["Pb", "2d", "1/3", "2/3", 0.7626], ["O", "1a", 0, 0, 0]], "relaxed_in": "r²SCAN", "starting_structure": "a calculated one from the Open Quantum Materials Database"}, "values": {"formation_energy_with_its_atom_put_in_its_element_eV": null, "element_as": null, "change_of_net_moment_muB": null}, "ground_state": {"method": "r²SCAN", "program": "dft", "energy_above_hull_meV_per_atom": 0, "magnetic_order": "antiferromagnetic", "kind_of_order_is_decided_in_this_method": false}, "notes_on_the_results": {"notes": ["Its energy isn't settled. It changes the moments of atoms over 5.1 Å away by up to 0.8 μB, so the supercell has left the crystal's magnetic state. In a supercell of 54 atoms that repeats every 9.6 Å, the calculation gave 0.84 eV for the vacancy on Ti, against ω-Ti (space group P6/mmm, lower in r²SCAN than its usual form). The cell's net moment changed by 4.69 μB. A lone vacancy's energy in this crystal may be very different, so nothing here counts as a value. A learned potential (PET-OMat) gave DFT its first guess.", "The remaining notes are on the crystal's structure and ground state.", "The magnetic order is undecided, since the lowest states are too close to rank with confidence. DFT often gives a metal weak moments that the real one lacks, so this one's may not be real.", "In its magnetic order, a distortion strains the crystal by up to 0.4% and shifts atoms by up to 0.03 Å, which is averaged out in the structure that is given."]}, "run_times": {"this_property": ["The learned potential PET-OMat, relaxations of a supercell with a vacancy (53 atoms, 2 defect positions): 36 s on 16 vCPUs (AMD EPYC).", "r²SCAN relaxation in a fixed cell, 3 runs (16 k-points, spin-polarised): from 3.1 min (53 atoms, 5 steps) to 12 min (53 atoms, 11 steps) on 16 vCPUs (AMD EPYC), summing to 20 min.", "r²SCAN single point, 5 runs (spin-polarised): from 69 s (9 atoms, 1,080 k-points) to 13 min (53 atoms, 180 k-points) on 16 vCPUs (AMD EPYC), summing to 28 min.", "r²SCAN single point (9 atoms, 96 k-points, spin-polarised): 28 s on 4 vCPUs (AMD EPYC).", "Together these used 13 vCPU-hours.", "Its runs, timed or not, include those on the perfect crystal, but not any shared ones behind its element's energy."]}}